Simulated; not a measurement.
{"formula": "BiSc3(BO3)4", "space_group": "R32", "property": "band gap under pressure", "method": {"name": "r²SCAN, from cells of slightly less and more volume with the shape and atoms relaxed, at 0 K", "program": "dft", "known_error": "In our tests of r²SCAN on nine mostly stiff crystals without moments, the gap's dE/d ln V was on average 1.0 eV from the measured one and its dE/dP 7 meV per GPa, though a soft crystal's error per GPa can be many times that."}, "notes": ["The slopes leave out spin–orbit coupling, which can change them.", "The remaining notes are on the crystal's structure and ground state.", "With spin–orbit coupling a gap in r²SCAN is usually too narrow, so it needn't be nearer the real one than the gap without."], "caution": "Some of these results are doubtful; see the notes after them.", "values": {"gap_slope_with_pressure_meV_per_GPa": 28.3, "gap_slope_with_log_volume_eV": -4.37, "least_direct_gap_slope_with_log_volume_eV": null, "hydrostatic_bulk_modulus_GPa": 155}, "structure": {"cell": {"a": 9.813, "c": 7.91}, "sites": [["Bi", "3a", 0, 0, 0], ["Sc", "9d", 0.5478, 0, 0], ["B", "3b", 0, 0, 0.5], ["B", "9e", 0.4525, 0, 0.5], ["O", "9e", 0.5921, 0, 0.5], ["O", "9e", 0.8597, 0, 0.5], ["O", "18f", 0.019, 0.2108, 0.179]], "relaxed_in": "r²SCAN", "starting_structure": "a calculated one from the Alexandria database"}, "ground_state": {"method": "r²SCAN", "program": "dft", "energy_above_hull_meV_per_atom": 0, "band_gap_eV": 4.32, "band_gap_with_spin_orbit_eV": 3.28, "magnetic_order": "none"}, "notes_on_the_results": {"notes": ["With 2% less and more volume (steps of 0.02 in ln V), and the shape and atoms relaxed, the pressure changes by +3.22 and −2.97 GPa, which is a bulk modulus of 155 GPa. Each 1% of volume changes a by 0.20% and c by 0.60%.", "The r²SCAN gap changes by +83 meV when squeezed and by −91 meV when stretched, so dE/d ln V is −4.37 eV and dE/dP is 28.3 meV per GPa.", "The least direct gap changes by +74 meV when squeezed and by −83 meV when stretched. Those make no single slope. The squeezed side alone gives a dE/d ln V of −3.71 eV and the stretched side −4.16, and neither counts as a result.", "The remaining notes are on the crystal's structure and ground state.", "Without spin–orbit coupling, a wide gap in r²SCAN of an oxide of Bi is typically within about 10% of the measured edge of absorption."]}, "run_times": {"this_property": ["r²SCAN relaxation in a fixed cell, 5 runs (20 atoms, 176 k-points): from 12 s (2 steps) to 17 s (4 steps) on 16 vCPUs (AMD EPYC), summing to 69 s.", "r²SCAN single point with band energies, 3 runs (20 atoms, 54 k-points, bands at 33 k-points): 15 to 17 s each on 4 vCPUs (AMD EPYC), summing to 48 s.", "Together these used 22 vCPU-minutes."]}}